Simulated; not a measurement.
{"formula": "MnPd5Ge", "space_group": "P4/mmm", "property": "orbital make-up of the electronic states", "method": {"name": "r²SCAN, with Löwdin's projections of the states", "program": "our DFT code", "known_error": "In our tests on 61 crystals, our DFT code and VASP agreed within 0.05 eV on a centre and 1 point on a share nine times in ten, but another choice of orbitals often changes a share by 10 to 60% of itself, and typically moves a centre by 0.1 eV, or by 0.3 for an early metal's d and 0.7 for a metal's p."}, "notes": ["Our DFT code projects the states on free atoms' orbitals, made orthogonal by Löwdin's method, and our own script averages over energy, so counts and shares are approximate.", "A shell's centre is the mean energy of the middle 80% of its filled states, over all its element's atoms, and its marks are the means around their 10% and 90% points. Its count includes its share of the bonds, so a formally empty shell has one too.", "Energies are from the Fermi level, and states are counted down to −12 eV, or −17 for Ge 4s and Ge 4p. A shell may have gaps between its marks, so its centre is a mean and needn't be a level. Weight in a distant band can pull a mark far out, and the centre too.", "Densities of states are of both spins, and are converged to about 5%, except beside narrow peaks and in dips. Those at the Fermi level are averaged over about 0.1 eV, so beside a steep edge they take in its tail.", "The rest of the states lies in shells that aren't named, such as most elements' outer s, or in no orbital, as between the atoms. Most metals' empty p shells aren't projected on, so their neighbours' counts and shares take in part of that weight.", "The remaining notes are on the crystal's structure and ground state.", "r²SCAN can give a metal moments that are too large, or that the real one lacks, and can choose the wrong order."], "structure": {"cell": {"a": 3.972, "c": 6.875}, "sites": [["Mn", "1a", 0, 0, 0], ["Pd", "1c", 0.5, 0.5, 0], ["Pd", "4i", 0, 0.5, 0.2826], ["Ge", "1d", 0.5, 0.5, 0.5]], "relaxed_in": "r²SCAN", "starting_structure": "a calculated one from the Alexandria database"}, "values": {"filled_shells": {"Mn 3d": {"electrons_per_atom": 5.4, "centre_eV": -2.89, "lower_mark_eV": -4.4, "upper_mark_eV": -1.1}, "Pd 4d": {"electrons_per_atom": 9.4, "centre_eV": -2.73, "lower_mark_eV": -4.7, "upper_mark_eV": -0.9}, "Ge 4s": {"electrons_per_atom": 1.4, "centre_eV": -9.39, "lower_mark_eV": -10.4, "upper_mark_eV": -2.8}, "Ge 4p": {"electrons_per_atom": 2.7, "centre_eV": -4.04, "lower_mark_eV": -5.7, "upper_mark_eV": -0.8}}, "states_at_the_fermi_level_per_eV_per_atom": 0.28, "mean_states_per_eV_per_atom_in_ranges_from_the_fermi_level": {"−1.5 to 0 eV": 1.17, "−0.3 to 0 eV": 0.45, "0 to 0.3 eV": 0.27, "0 to 1.5 eV": 0.23}, "shares_at_the_fermi_level_percent": {"Pd 4d": 42, "Ge 4p": 15, "Mn 3d": 10, "Ge 4s": 4, "the rest": 29}, "states_at_the_fermi_level_per_eV_per_atom_of_its_element": {"Mn 3d": 0.19, "Pd 4d": 0.17, "Ge 4s": 0.079, "Ge 4p": 0.31}}, "ground_state": {"method": "r²SCAN", "program": "our DFT code", "energy_above_hull_meV_per_atom": 3, "magnetic_order": "antiferromagnetic"}, "notes_on_the_results": {"notes": ["Within 1.5 eV of the Fermi level the density of states, per eV and atom and averaged over about 0.1 eV, is highest (2.02) at the lower end of that range. Within 1.5 eV of the Fermi level it is lowest (0.18) at +0.95 eV."]}, "run_times": {"this_property": ["Our DFT code, r²SCAN single point with density of states (28 atoms, 243 k-points, 867-point k-mesh for the density of states, spin-polarised): 2.5 min on 16 vCPUs (AMD EPYC)."]}}